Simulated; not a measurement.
{"formula": "Mg2Ga2SeS4", "space_group": "P-3m1", "property": "dielectric response", "method": {"name": "r²SCAN perturbation theory for the field, and r²SCAN+rVV10 finite displacements for the vibrations, at 0 K", "program": "dft", "known_error": "In our tests against measurements, in r²SCAN, electronic permittivities of main-group and closed-shell compounds were typically 4% too high (65 crystals), and static ones under 20 were 4% off (85, mostly measured at room temperature)."}, "notes": ["In our tests on crystals that have gaps under 1.5 eV and no Pb or Bi, the electronic permittivity was up to 40% off.", "The indices and the reflectance, at normal incidence, hold well below the gap and above the vibrations, and the polarisability is by Clausius and Mossotti's relation. A single permittivity is a mean over directions, and the single index and the reflectance follow from the mean electronic permittivity. The principal indices are listed lowest first, and the birefringence is their spread.", "Tensors have x along a and y in the plane of a and b, and a Born tensor is that of the atom at its site's listed position, with a row for each direction of the field. An element's sites are numbered in the structure's order.", "The listed frequencies are harmonic, at Γ and transverse, with each degenerate set given once. Stability away from Γ wasn't calculated."], "caution": "Some of these results are doubtful; see the notes after them.", "structure": {"cell": {"a": 3.734, "c": 15.343}, "sites": [["Mg", "2d", "1/3", "2/3", 0.1056], ["Ga", "2d", "1/3", "2/3", 0.6661], ["Se", "1a", 0, 0, 0], ["S", "2d", "1/3", "2/3", 0.3971], ["S", "2d", "1/3", "2/3", 0.8084]], "relaxed_in": "r²SCAN+rVV10", "starting_structure": "a calculated one, made by putting other elements into a structure from the Materials Project or the Crystallography Open Database and relaxing it with the learned potential PET-OMat"}, "values": {"static_permittivity": 9.65, "electronic_permittivity": 5.42, "ionic_permittivity": 4.23, "refractive_index": 2.33, "principal_refractive_indices": [2.296, 2.344, 2.344], "birefringence": 0.048, "reflectance_below_the_gap": 0.159, "electronic_polarisability_Å3_per_formula_unit": 26.3, "static_permittivity_tensor": [[10.8, 0, 0], [0, 10.8, 0], [0, 0, 7.3]], "electronic_permittivity_tensor": [[5.49, 0, 0], [0, 5.49, 0], [0, 0, 5.27]], "born_charges_e": [{"site": "Mg", "mean": 2.2, "tensor": [[2.29, 0, 0], [0, 2.29, 0], [0, 0, 2.02]]}, {"site": "Ga", "mean": 2.58, "tensor": [[2.8, 0, 0], [0, 2.8, 0], [0, 0, 2.15]]}, {"site": "Se", "mean": -2.28, "tensor": [[-2.4, 0, 0], [0, -2.4, 0], [0, 0, -2.06]]}, {"site": "S1", "mean": -1.93, "tensor": [[-2.39, 0, 0], [0, -2.39, 0], [0, 0, -1.02]]}, {"site": "S2", "mean": -1.71, "tensor": [[-1.5, 0, 0], [0, -1.5, 0], [0, 0, -2.12]]}], "infrared_active_frequencies_cm-1": [56, 133, 151, 266, 268, 274, 329, 431], "permittivity_that_each_adds": [0.44, 0.21, 0.0, 0.37, 1.87, 1.03, 0.08, 0.23], "other_optical_frequencies_cm-1": [43, 90, 105, 269, 275, 286, 340, 463], "highest_polar_longitudinal_frequency_cm-1": 463}, "ground_state": {"method": "r²SCAN+rVV10", "program": "dft", "energy_above_hull_meV_per_atom": 42, "magnetic_order": "none"}, "notes_on_the_results": {"notes": ["The least direct gap is only 0.89 eV in r²SCAN+rVV10, whose gaps are usually too narrow, so the electronic permittivity and the figures that grow with it may be too large. In our tests r²SCAN's ε∞ was 7% above measurement in GaAs, but 29% in Cu₂O, whose band edge has d states.", "Of the 4.23 that the ions add to the mean permittivity, 1.87 comes from the vibration at 268 cm⁻¹ (kinetic energy 69% S and 29% Ga), 1.03 from that at 274 cm⁻¹ (62% Mg and 36% S) and 0.44 from that at 56 cm⁻¹ (35% Ga, 29% Se, 23% S and 13% Mg). The polar vibrations' mean frequency, weighted by what each adds and taken over inverse squares, is 145 cm⁻¹.", "The lowest optical vibration's kinetic energy is 68% Ga and 31% S, and the highest one's 69% S and 23% Ga.", "The structure's symmetry forbids piezoelectricity.", "The remaining notes are on the crystal's structure and ground state.", "At its size, the gap in r²SCAN+rVV10 is typically 20 to 40% too narrow, by our tests, and can be under half the real one."]}, "run_times": {"this_property": ["r²SCAN+rVV10 finite-difference Γ-point phonons with their ground state (9 atoms, 144 k-points): 30 s on 16 vCPUs (AMD EPYC).", "r²SCAN DFPT permittivity and Born charges with their ground state (9 atoms, 144 k-points, 432-point k-mesh for the density and further k-points of its own for the field's response): 70 s on 4 vCPUs (AMD EPYC 9R45).", "Together these used 13 vCPU-minutes."]}}